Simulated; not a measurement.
{"formula": "Nb4AuSnC2", "space_group": "P-6m2", "property": "plasma frequency and Fermi velocity", "method": {"name": "r²SCAN", "program": "The DFT code and BoltzTraP2 26.3.1", "known_error": "In our tests on 28 metals, its plasma frequencies missed the measured ones by 13% in the median and were mostly too high, most of all in the magnets Fe and FeSn, at 1.7 and 2.6 times the measured."}, "notes": ["BoltzTraP2 interpolated the bands from 132 irreducible k-points. The sums over the Fermi surface are at 300 K, without spin–orbit coupling. The plasma frequency is Drude's, unscreened. All electrons are taken to have one mean free path λ, which isn't calculated. Correlations that make electrons heavier are left out."], "structure": {"cell": {"a": 3.218, "c": 13.768}, "sites": [["Nb", "2g", 0, 0, 0.3298], ["Nb", "2h", "1/3", "2/3", 0.1614], ["Au", "1a", 0, 0, 0], ["Sn", "1d", "1/3", "2/3", 0.5], ["C", "2i", "2/3", "1/3", 0.2437]], "relaxed_in": "r²SCAN", "starting_structure": "a calculated one from the Open Quantum Materials Database"}, "values": {"plasma_frequency_eV": 3.69, "rms_fermi_velocity_1e5_m_per_s": 4.17, "resistivity_times_mean_free_path_1e-16_ohm_m2": 16.2, "lowest_plasma_frequency_eV": 1.48, "highest_plasma_frequency_eV": 4.4, "resistivity_times_mean_free_path_along_best_axis_1e-16_ohm_m2": 11.5, "resistivity_times_mean_free_path_along_worst_axis_1e-16_ohm_m2": 87.5}, "ground_state": {"method": "r²SCAN", "program": "dft", "energy_above_hull_meV_per_atom": 3, "magnetic_order": "none"}, "notes_on_the_results": {"notes": ["The plasma frequency is 4.40 eV in the ab plane and 1.48 along c, with a root mean square of 3.69. On their own k-mesh, these sums have 0.46 states per eV and atom at the Fermi level.", "The resistivity times λ is 11.5 × 10⁻¹⁶ Ω m² in the ab plane and 87.5 along c, with a harmonic mean of 16.2."]}, "run_times": {"this_property": ["r²SCAN single point with band energies, 2 runs (8 atoms, 432 k-points): 20 s (bands at 72 k-points) and 26 s (bands at 132 k-points) on 4 vCPUs (AMD EPYC).", "r²SCAN single point with band energies (8 atoms, 432 k-points, bands at 320 k-points): 17 s on 16 vCPUs (AMD EPYC).", "BoltzTraP2, band interpolation and Boltzmann transport, 2 runs (8 atoms): 4 s (4 bands, 72 irreducible k-points) and 4 s (5 bands, 132 irreducible k-points) on 4 vCPUs (Intel Xeon).", "Together these used 8.1 vCPU-minutes."]}}